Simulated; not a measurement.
{"fragment": "SiH2I2", "formula": "SiH2I2", "covered_by": "acac*, 3 in the cell, or 1.9 a nm²", "abbreviations": {"acac": "acetylacetonate, C5H7O2"}, "face": "MnP-type RhSi(011)", "about": "Part of a network of reactions for the thermal atomic layer deposition of RhSi on itself. The slab was cut from the crystal at rev-vdW-DF2's lattice (a = 5.570, b = 3.107, c = 6.393 Å), and is 7.0 Å thick, with its lowest 50% of atoms held and Si outermost. In rev-vdW-DF2 it had the lowest surface energy of 38 endings of 9 low-index faces that aren't polar, each in its smallest cell, at chemical potentials midway between those of the film's equilibria with its two neighbouring solids. In rev-vdW-DF2's tests of this slab with Cl, CO and an adatom, a finer k-mesh than the energies' moved an energy of adsorption by up to 0.02 eV (1.2%), and more held layers by 0.05 eV (3.8%), where the percentages are of those energies' mean size. The film is taken to be this form of the crystal, though it may grow in another, or be amorphous.", "method": "Plane-wave PAW DFT in our DFT code. rev-vdW-DF2 made the structures and vibrations, from starts that learned potentials proposed, and r²SCAN+rVV10, optB88-vdW and RPBE are single points on those structures. optB88-vdW is close kin to rev-vdW-DF2, so their agreement shows little. RPBE has no dispersion, so it binds large fragments too weakly, to the slab and to each other. A star marks what is adsorbed. Energies are electronic, with no zero-point energy unless they say so. PET-MAD ran with D3 dispersion. The slab is Rh48Si48, with its lowest 48 atoms held, in a cell of 1.58 nm² by 27.5 Å, with a dipole correction. Its k-mesh is 2×2 shifted for structures and 2×2 shifted for energies, which are extrapolated from a Gaussian smearing of 0.2 eV. Each energy had a search for lower electronic states. rev-vdW-DF2's also tested for a magnet, and the other methods have spin only where it found one. In a bond or a structure the slab's atoms are marked (s) and the layer's (l), and z is from the slab's highest atom under the layer alone. Atoms count as bonded within 1.22 times the sum of their covalent radii plus 0.1 Å, and hollows of different stacking aren't told apart. Wavenumbers are with the slab held still, so by the reduced mass the stretch of a bond to one of its atoms is too low, by up to about half where that atom is much the lighter. The layer is held still too, so the stretch of a heavy atom's bond to one of its light atoms can be several times too low. The layer's copies are spectators, and whatever the equation names is added to them. Every structure has that same count, which stay whole on the slab but are arranged anew, and its energy is taken against the layer alone, as its own search arranged it, which needn't be the lowest way. What is added can squeeze the spectators into the rest of a small cell, which can cost more than on a wide face at this coverage. Only a metal atom that is added, bare or in a complex, may bond to spectators, and not if one of its ligands is their like. Any other bond to one counts as another species, and so as another step. Whether such a layer would form, or last at a process's temperature, isn't tested here.", "the_layer_alone_in_rev-vdW-DF2": {"copies_by_their_bonds": {"O to 1 Si (×2)": 2, "C to 1 Rh; O to 1 Si (×2)": 1}}, "known_errors": ["Against 9 binding energies of H, O and small molecules on Ru, Rh and Ir, derived from measurements, the mean absolute error was 0.33 eV (29% of the mean size) in rev-vdW-DF2, 0.49 (43%) in r²SCAN+rVV10, 0.33 (29%) in optB88-vdW and 0.29 (25%) in RPBE. In rev-vdW-DF2, all of them were too strong. RPBE's error is mostly that of NH₃ and two alkanes, which it binds too weakly or not at all. In rev-vdW-DF2, 7 differences between them of over 0.2 eV (0.61 on average) were 25% off, and 100% had the right sign. So rev-vdW-DF2 missed our pass mark (0.2 eV and 25%, with differences under 50% off and 85% right in sign). Trends between faces are barely tested. No measured case had a halogen, a precursor or a large ligand, or was on Mo or a compound.", "That check is of clean faces. Among spectators only two values were checked, water's binding among O on Ru and CO's barrier to burning among O on Rh (with 0.44 of a layer, against the measured 0.5), and the mean absolute error was 0.18 eV (20% of the mean size) in rev-vdW-DF2, 0.33 (37%) in r²SCAN+rVV10, 0.18 (21%) in optB88-vdW and 0.27 (30%) in RPBE. These are too few for a pass.", "A lower arrangement may exist. A fragment that is no step's reactant has seldom had such a start.", "Of 161 random states and tops on covered faces, a search twice as long from another seed found one lower by over 0.1 eV for 29 (18%), by 1.12 eV at most, and only a higher one for 25. It found one for 1 of the 2 that had none.", "In 14 random cases with no spin in the narrower cells, VASP's r²SCAN+rVV10 gave the saddles' heights over their two ends within 0.008 eV of this program's on average (1.0% of their mean size), and 0.04 eV at worst."], "search": "The learned potential PET-MAD relaxed 56 starts, and then 32 changes to the lowest. The starts brought the free molecule down onto the layer or into a hole in it, or took its poses from the clean face, so a lower form may lie behind a barrier. Some were set aside, as it broke up (6 starts). Another learned potential relaxed the lowest again. DFT relaxed 5 of the proposed structures.", "reaction": "SiH2I2(g) → SiH2I2*", "its_energy_eV": {"covered": {"rev-vdW-DF2": -0.9, "r²SCAN+rVV10": -0.94, "optB88-vdW": -0.96, "RPBE": 0.57, "range": "1.53 eV, 182% of their mean size (0.06 eV without RPBE)", "signs": "differ, but only by RPBE's"}}, "in_rev-vdW-DF2": {"bonded": "H to 1 Rh", "bonds_to_the_slab_Å": {"H4–Rh(s)": [1.89]}, "own_bonds_Å": {"I1–Si2": 2.52, "Si2–H3": 1.48, "Si2–H4": 1.55, "Si2–I5": 2.48}, "bader_charge_e": 0.0, "bader_charges_e": {"I1": -0.45, "Si2": 2.07, "H3": -0.59, "H4": -0.55, "I5": -0.48}, "work_function_eV": {"the_layer_alone": 3.69, "with_it": 3.99}, "wavenumbers_cm-1": "17 27 33 35 57 76 113 272 336 437 615 705 922 1709 2201", "to_the_nearest_spectators_Å": ["H3–H(l) 2.39", "I1–H(l) 3.10", "Si2–O(l) 3.12"], "structure_Å": "I1 0.00 0.00 2.96; Si2 -1.61 1.83 2.31; H3 -2.87 1.12 2.01; H4 -0.97 2.69 1.19; I5 -1.82 3.35 4.26; Rh(s) -0.63 2.40 -0.64; H(l) -4.41 -0.59 1.36; H(l) 3.02 -0.59 3.35; O(l) -4.34 3.19 1.69"}, "notes": ["So that value says nothing of the layer's effect, and isn't given."], "doubts": ["Some of these results are doubtful; see the notes after them."], "notes_on_the_results": {"doubts": ["In rev-vdW-DF2 2 of 5 starts of SiH2I2* didn't stay as they were. The lowest of those became SiHI2* + H*, 0.85 eV below the given state, which may be short-lived.", "On PET-MAD 6 of 56 starts of SiH2I2* broke up, so it may split where it reaches the slab, as most of those starts put it in a ready hole in the layer. Its state is only the lowest that stayed whole."]}, "run_times": ["a search for a fragment's layers with the learned potential PET-MAD (264 atoms): 9,758 s on 16 vCPUs (AMD EPYC).", "anneals by molecular dynamics, and relaxations with a learned potential, and not DFT (138 atoms): 75 s on one shared H100.", "relaxations with a learned potential, and not DFT, 2 runs (138 to 143 atoms): 2 s each on one shared H100.", "rev-vdW-DF2 relaxation of a slab in our DFT code, 9 runs (138 to 143 atoms): 257 to 630 s each on 16 vCPUs (AMD EPYC, Intel Xeon).", "rev-vdW-DF2 single point on a slab in our DFT code, with a search for lower electronic states, 3 runs (138 to 143 atoms): 73 to 503 s each on 16 vCPUs (AMD EPYC, Intel Xeon).", "a search for a fragment's poses with the learned potential PET-MAD (101 atoms): 701 s on 16 vCPUs (AMD EPYC).", "a search for a fragment's poses among spectators with the learned potential PET-MAD, 2 runs (143 atoms): 781 to 1,009 s each on 16 vCPUs (AMD EPYC).", "r²SCAN+rVV10 single point on a slab in our DFT code, with a search for lower electronic states, 2 runs (138 to 143 atoms): 302 to 609 s each on 16 vCPUs (Intel Xeon).", "optB88-vdW single point on a slab in our DFT code, with a search for lower electronic states, 2 runs (138 to 143 atoms): 67 to 147 s each on 16 vCPUs (AMD EPYC, Intel Xeon).", "RPBE single point on a slab in our DFT code, with a search for lower electronic states, 2 runs (138 to 143 atoms): 51 to 179 s each on 16 vCPUs (AMD EPYC, Intel Xeon).", "rev-vdW-DF2 force constants of an adsorbate by finite differences in our DFT code (143 atoms): 2,294 s on 16 vCPUs (Intel Xeon)."]}